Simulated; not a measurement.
{"formula": "ScCrS3", "space_group": "R-3", "property": "surface energy and band edges", "of": {"face": "(0 0 0 1)", "termination": "Cr, with 3 S at 1.21 Å beneath it as cut"}, "method": {"name": "r²SCAN on a slab, with HSE06 for the band edges that are marked so", "program": "dft", "known_error": "Magnets with a gap are untested, and on ten faces of other crystals ionisation energies were on average 0.8 eV too low in r²SCAN and 0.4 eV off in HSE06, and up to 1.7 and 1.1 too low."}, "notes": ["The slab was started in the crystal's magnetic order, and no other was tried at the face.", "The band edges are the crystal's own, and leave out the face's states in the gap.", "The moments are sizes, for each element's outermost atoms, however deep those lie. Each is within a sphere whose radius is about 0.4 of its atom's shortest bond, so a change in that bond at the face changes the value by that alone.", "The cut breaks 17.7 Cr–S (2.43 Å) bonds per nm², for the two new faces together.", "The slab's atoms weren't shaken in DFT, so any distortion that orders the orbitals at the face may have been missed. In our tests with a U on six faces whose ions have a choice of orbitals, shaking lowered two surface energies, by 12 and 23%.", "The slab is bare and stoichiometric. A learned potential (PET-OMat) chose its cut and starting positions, from which r²SCAN relaxed it, with its middle held. A reconstruction may have been missed.", "The remaining notes are on the crystal's structure and ground state.", "r²SCAN can choose the wrong magnetic order, or give one to a crystal that really has none."], "caution": "Some of these results are doubtful; see the notes after them.", "structure": {"cell": {"a": 6.248, "c": 16.925}, "sites": [["Sc", "6c", 0, 0, 0.1516], ["Cr", "6c", 0, 0, 0.3406], ["S", "18f", 0.0159, 0.3644, 0.921]], "relaxed_in": "r²SCAN", "starting_structure": "a calculated one from the Alexandria database", "slab": {"atoms": 30, "thickness_A": 16.9, "surface_cell": {"a": 6.25, "b": 6.25, "gamma": 120.0}}}, "values": {"surface_energy_J_per_m2": 0.36, "ionisation_energy_eV": 7.35, "electron_affinity_eV": 6.19, "ionisation_energy_hse06_eV": 7.74, "electron_affinity_hse06_eV": 6.0, "gap_at_face_eV": 0.9, "filled_surface_states_above_valence_top_eV": 0.27, "tensile_surface_stress_averaged_over_directions_N_per_m": 0.5, "outer_atoms_move_out_from_slab_middle_A": {"Cr": -2.46}, "moment_within_spheres_of_topmost_atoms_μB": {"Cr": 2.67}, "their_moment_within_spheres_in_the_crystal_μB": {"Cr": 2.75}}, "ground_state": {"method": "r²SCAN", "program": "dft", "energy_above_hull_meV_per_atom": 61, "magnetic_order": "ferromagnetic", "kind_of_order_is_decided_in_this_method": false}, "notes_on_the_results": {"notes": ["Relaxing forms new Cr–S bonds of 2.63 Å in place of severed ones.", "It moves Cr atoms by up to 2.5 Å, so the values are of a face that has rearranged, and may no longer end as it was cut.", "The surface energy isn't converged with thickness, or else the two slabs' spins or orbitals are in different states: a thinner slab gives 0.28 J/m².", "Another cut of this face gives 0.32 J/m².", "The remaining notes are on the crystal's structure and ground state.", "The magnetic order is undecided, since the lowest states are too close to rank with confidence.", "The gap depends on the order: in r²SCAN and on the same k-points, another state, with opposed spins and no net moment, has a gap that is 0.22 eV wider.", "Without a U, the gap in r²SCAN of a compound with moments on an open d shell can be several times too narrow."]}, "run_times": {"this_property": ["The learned potential PET-OMat, first guess at the structure, which DFT may not use (10 atoms): 9 s on 4 vCPUs (AMD EPYC).", "The learned potential PET-OMat, screening and relaxations of candidate slabs (at most 96 atoms, 14 faces): 2.8 min on 16 vCPUs (Intel Xeon).", "r²SCAN relaxation in a fixed cell, 4 runs (9 k-points, spin-polarised, cell with vacuum): from 10 s (20 atoms, 4 steps) to 36 s (30 atoms, 5 steps) on 16 vCPUs, summing to 70 s.", "r²SCAN single point, 6 runs (spin-polarised): from 17 s (20 atoms, 16 k-points, cell with vacuum) to 50 s (10 atoms, 150 k-points) on 4 vCPUs, summing to 3.7 min.", "r²SCAN single point, 2 runs (30 atoms, 25 k-points, spin-polarised, cell with vacuum): 11 s each on 16 vCPUs (AMD EPYC).", "r²SCAN single point with band energies, 2 runs (30 atoms, 25 k-points, bands at 8 k-points, spin-polarised, cell with vacuum): 17 to 21 s each on 16 vCPUs (AMD EPYC).", "r²SCAN single point with band energies (10 atoms, 50 k-points, bands at 1 k-point, spin-polarised): 9 s on 4 vCPUs (Intel Xeon).", "HSE06 single point with band energies (10 atoms, 50 k-points, bands at 4 k-points, spin-polarised): 33 s on 16 vCPUs (AMD EPYC).", "HSE06 single point, 2 runs (20 atoms, 9 k-points, spin-polarised, cell with vacuum): 60 s to 1.9 min each on 16 vCPUs.", "Together these used 2.5 vCPU-hours.", "These runs were for 2 cuts of its faces together."]}}